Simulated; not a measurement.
{"formula": "ZnIr2Se4", "space_group": "Fd-3m", "property": "Seebeck coefficient against doping and temperature", "of": {"carriers": "holes"}, "method": {"name": "Boltzmann equation at a constant relaxation time, on r²SCAN's bands with spin–orbit coupling", "program": "The DFT code and BoltzTraP2 26.3.1", "known_error": "In our tests on 18 doped crystals with gaps under 1 eV in r²SCAN, it missed 76 measured coefficients by 24 μV/K in the median, and nine in ten by under 100."}, "notes": ["BoltzTraP2 interpolated the bands from 78 k-points that symmetry leaves distinct, and misses further points near the edges by about 1 meV.", "Each mass is that of one parabolic band with as many holes and the same conductivity or Seebeck coefficient. Those are of the holes alone, and count the undoped crystal's own among them.", "While one sign of carrier conducts, the coefficient depends on how the relaxation time changes with energy, and not on its length. The second set of values has scattering in proportion to the density of states, which in doped crystals missed measurements by more, nearly always falling short, and sometimes had the wrong sign.", "Doping only moves the Fermi level in the static crystal's bands, which is crude at 10²¹ per cm³. Phonon drag and polarons are left out, and whether the crystal can be so doped or so heated isn't calculated."], "caution": "Some of these results are doubtful; see the notes after them.", "structure": {"origin_choice": 2, "cell": {"a": 10.5}, "sites": [["Zn", "8a", 0.125, 0.125, 0.125], ["Ir", "16d", 0.5, 0.5, 0.5], ["Se", "32e", 0.2632, 0.2632, 0.2632]], "relaxed_in": "r²SCAN", "starting_structure": "a calculated one from the Open Quantum Materials Database"}, "values": {"net_doping_per_cm3": [1e+18, 1e+19, 1e+20, 1e+21], "seebeck_coefficient_microvolt_per_K": {"300 K": [724, 526, 331, 148], "600 K": [765, 590, 392, 194], "900 K": [-244, 454, 414, 216]}, "seebeck_coefficient_with_scattering_by_density_of_states_microvolt_per_K": {"300 K": [661, 464, 276, 147], "600 K": [602, 580, 386, 198], "900 K": [-478, 55, 407, 218]}, "conductivity_over_relaxation_time_1e18_per_ohm_m_s": {"300 K": [0.016, 0.15, 1.5, 14], "600 K": [0.014, 0.14, 1.4, 13], "900 K": [0.11, 0.15, 1.3, 13]}, "undoped_seebeck_coefficient_microvolt_per_K": {"600 K": -513, "900 K": -360}, "undoped_seebeck_coefficient_with_scattering_by_density_of_states_microvolt_per_K": {"600 K": -740, "900 K": -490}, "undoped_conductivity_over_relaxation_time_1e18_per_ohm_m_s": {"600 K": 0.0041, "900 K": 0.12}, "undoped_carriers_of_each_sign_per_cm3": {"600 K": 5.3e+16, "900 K": 1.8e+18}, "fermi_level_below_the_valence_band_top_eV": {"300 K": [-0.15, -0.09, -0.03, 0.05], "600 K": [-0.36, -0.24, -0.12, 0.02], "900 K": [-0.51, -0.4, -0.22, -0.02]}, "conductivity_mass_in_electron_masses": {"300 K": [1.8, 1.8, 1.9, 2.0], "600 K": [2.0, 2.0, 2.0, 2.1], "900 K": [2.1, 2.1, 2.1, 2.2]}, "seebeck_mass_in_electron_masses": {"300 K": [6.0, 6.0, 6.0, 6.0], "600 K": [4.9, 4.9, 4.9, 4.5], "900 K": [4.0, 4.0, 3.9, 3.7]}, "highest_power_factor_over_relaxation_time_1e10_W_per_m_K2_s": {"300 K": 31, "600 K": 51, "900 K": 60}, "doping_at_that_power_factor_per_cm3": {"300 K": 8e+20, "600 K": 1e+21, "900 K": 1e+21}, "seebeck_coefficient_at_that_power_factor_microvolt_per_K": {"300 K": 166, "600 K": 194, "900 K": 216}, "gap_of_these_bands_eV": 0.9}, "ground_state": {"method": "r²SCAN", "program": "dft", "energy_above_hull_meV_per_atom": 25, "magnetic_order": "none"}, "notes_on_the_results": {"notes": ["The undoped crystal's own electrons and holes change the coefficient by 10 μV/K or more up to 10¹⁸ per cm³ at 600 K and up to 10¹⁹ at 900 K, and the second set's often at heavier doping and lower temperature too. Those values, of which some even have their sign reversed, hang on the gap, and on giving electrons and holes the same relaxation time. r²SCAN usually makes a gap too narrow. HSE06 gives these bands a gap of 1.59 eV.", "The bands have a gap of 0.90 eV, against a gap of 0.90 eV without spin–orbit coupling.", "Within 0.3 eV of their top, the valence bands have maxima at a point near k = (0.81, 0, 0) (6 valleys). Here k is in the reciprocal axes of the conventional cell. Valleys with a barrier of under 15 meV between them count as one.", "The undoped values hang on the gap, and the coefficient above all on the assumption that electrons and holes have the same relaxation time. At 600 K they hold only for a perfect crystal, since a real one's defects can outnumber so few carriers. At 300 K the gap is too wide for the sums to give them.", "The highest power factor is sought among the dopings of 10¹⁷ to 10²¹ per cm³ that give the coefficient the carriers' own sign, and leave the Fermi level within 0.5 eV of the gap. At 600 and 900 K it is still rising at one of those limits.", "The remaining notes are on the crystal's structure and ground state.", "At its size, the gap in r²SCAN is typically 20 to 40% too narrow, by our tests, and can be under half the real one."]}, "run_times": {"this_property": ["r²SCAN+SOC single point with band energies, 4 runs (14 atoms, 4×4×4 k-mesh): from 7 s (bands at 8 k-points) to 38 s (bands at 50 k-points) on 16 vCPUs, summing to 88 s.", "BoltzTraP2, band interpolation and Boltzmann transport (14 atoms, 11 bands, 78 irreducible k-points): 5 s on 4 vCPUs (Intel Xeon).", "BoltzTraP2, band interpolation and search for valleys (14 atoms, 11 bands, 78 irreducible k-points): 5 s on 4 vCPUs (Intel Xeon).", "Together these used 24 vCPU-minutes."]}}